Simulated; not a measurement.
{"formula": "Zr3Mn", "space_group": "P4/mmm", "property": "orbital make-up of the electronic states", "method": {"name": "r²SCAN, with Löwdin's projections of the states", "program": "our DFT code", "known_error": "In our tests on 61 crystals, our DFT code and VASP agreed within 0.05 eV on a centre and 1 point on a share nine times in ten, but another choice of orbitals often changes a share by 10 to 60% of itself, and typically moves a centre by 0.1 eV, or by 0.3 for an early metal's d and 0.7 for a metal's p."}, "notes": ["Our DFT code projects the states on free atoms' orbitals, made orthogonal by Löwdin's method, and our own script averages over energy, so counts and shares are approximate.", "A shell's centre is the mean energy of the middle 80% of its filled states, over all its element's atoms, and its marks are the means around their 10% and 90% points. Its count includes its share of the bonds, so a formally empty shell has one too.", "Energies are from the Fermi level, and states are counted down to −12 eV, or −17 for Zr 4d. A shell may have gaps between its marks, so its centre is a mean and needn't be a level. Weight in a distant band can pull a mark far out, and the centre too.", "Densities of states are of both spins, and are converged to about 5%, except beside narrow peaks and in dips. Those at the Fermi level are averaged over about 0.1 eV, so beside a steep edge they take in its tail.", "The rest of the states lies in shells that aren't named, such as most elements' outer s, or in no orbital, as between the atoms. Most metals' empty p shells aren't projected on, so their neighbours' counts and shares take in part of that weight.", "The remaining notes are on the crystal's structure and ground state.", "r²SCAN can give a metal moments that are too large, or that the real one lacks, and can choose the wrong order."], "structure": {"cell": {"a": 3.166, "c": 8.481}, "sites": [["Zr", "1a", 0, 0, 0], ["Zr", "2h", 0.5, 0.5, 0.2712], ["Mn", "1b", 0, 0, 0.5]], "relaxed_in": "r²SCAN", "starting_structure": "a calculated one from the Alexandria database"}, "values": {"filled_shells": {"Zr 4d": {"electrons_per_atom": 3.2, "centre_eV": -1.43, "lower_mark_eV": -3.0, "upper_mark_eV": -0.3}, "Mn 3d": {"electrons_per_atom": 5.5, "centre_eV": -2.78, "lower_mark_eV": -3.6, "upper_mark_eV": -1.0}}, "states_at_the_fermi_level_per_eV_per_atom": 0.99, "mean_states_per_eV_per_atom_in_ranges_from_the_fermi_level": {"−1.5 to 0 eV": 1.16, "−0.3 to 0 eV": 1.02, "0 to 0.3 eV": 0.94, "0 to 1.5 eV": 1.17}, "shares_at_the_fermi_level_percent": {"Zr 4d": 70, "Mn 3d": 13, "the rest": 18}, "states_at_the_fermi_level_per_eV_per_atom_of_its_element": {"Zr 4d": 0.92, "Mn 3d": 0.5}}, "ground_state": {"method": "r²SCAN", "program": "our DFT code", "energy_above_hull_meV_per_atom": 77, "magnetic_order": "antiferromagnetic"}, "notes_on_the_results": {"notes": ["Within 1.5 eV of the Fermi level the density of states, per eV and atom and averaged over about 0.1 eV, is highest (1.57) at +1.20 eV. Within 1.5 eV of the Fermi level it is lowest (0.90) at +0.20 eV."]}, "run_times": {"this_property": ["Our DFT code, r²SCAN single point with density of states (8 atoms, 363 k-points, 1,764-point k-mesh for the density of states, spin-polarised): 52 s on 16 vCPUs (Intel Xeon)."]}}